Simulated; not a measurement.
{"formula": "Sr2AlMoO6", "space_group": "I4/mmm", "property": "phonon spectrum", "method": {"name": "harmonic phonons by finite displacements in r²SCAN+U", "program": "The DFT code for the forces and phonopy 4.13 for the dynamical matrices, with our own scripts for the force constants, their interpolation and the sums", "known_error": "In our tests of r²SCAN on magnetic insulators, mostly with a U, the highest optical frequency at Γ, without any longitudinal shift, was typically 1% from the measured one and at worst 35% (17 crystals), and the entropy, which lacks the spins' part, up to 22% too low (4). Those tests had phonopy's usual interpolation, and not this one, which hasn't been tested against measurement. It's least sure for the softest sound waves, which it can make too stiff or too soft, and so for the displacements, above all in layers, chains or molecules."}, "notes": ["The force constants are from frozen waves at 8 distinct wavevectors, on a superlattice that is at least 10 Å across.", "Its magnetic state has less symmetry than its space group, as has any distortion that comes with it, which can split modes, and where it makes two kinds of one named point, the softer is listed.", "The LO–TO splitting is from Born charges and ε∞ found by perturbation theory with PBEsol+U, on the crystal as relaxed in PBEsol+U, with a U of 4.38 eV on Mo, so the longitudinal modes and the highest frequency are less sure than the rest.", "The sums over the modes are given whether or not the crystal survives to each temperature, and leave out anharmonicity, thermal expansion and the spins' part.", "An instability between the calculated wavevectors could be missed, as could a weak one to a uniform strain.", "The Debye temperature is that of a Debye spectrum with the same mean frequency, and can lie far from the usual one, which rests on the sound waves.", "Wavevectors q are in the reciprocal axes of the conventional cell.", "The remaining notes are on the crystal's structure and ground state.", "The gap in r²SCAN+U may be too narrow, but a U on Mo or W can also open a gap in a crystal that is really a metal.", "r²SCAN+U can choose the wrong magnetic order, or give one to a crystal that really has none.", "A U can give moments to a compound with one d electron that really has none, as it does the metal SrVO₃, and VO₂, whose ions really pair."], "structure": {"cell": {"a": 5.529, "c": 7.614}, "sites": [["Sr", "4d", 0, 0.5, 0.25], ["Al", "2a", 0, 0, 0], ["Mo", "2b", 0, 0, 0.5], ["O", "4e", 0, 0, 0.2507], ["O", "8h", 0.2439, 0.2439, 0]], "relaxed_in": "r²SCAN+U (U = 2.7 eV on Mo)", "starting_structure": "a calculated one from the Alexandria database"}, "values": {"has_imaginary_modes": false, "highest_frequency_cm-1": 852, "optical_frequencies_at_gamma_cm-1": [45, 46, 56, 144, 145, 145, 147, 159, 159, 276, 283, 283, 307, 329, 329, 410, 418, 419, 424, 424, 444, 559, 560, 619, 619, 678, 852], "frequencies_at_zone_boundary_cm-1": {"q = (1/2, 1/2, 0)": [94, 103, 114, 117, 120, 120, 170, 178, 182, 212, 250, 263, 280, 283, 313, 325, 326, 335, 337, 340, 436, 455, 472, 500, 566, 614, 625, 674, 738, 830], "q = (1/2, 0, 1/2)": [101, 109, 118, 121, 122, 140, 170, 176, 199, 206, 207, 221, 250, 308, 316, 319, 329, 340, 403, 405, 420, 422, 476, 502, 520, 536, 648, 659, 818, 833], "q = (0, 0, 1)": [105, 108, 114, 114, 114, 115, 174, 174, 184, 203, 279, 287, 304, 304, 317, 325, 333, 333, 343, 343, 455, 473, 473, 501, 577, 604, 604, 694, 785, 811]}, "dispersion_cm-1": {"(ζ, 0, 0)": {"ζ = 0": [0, 0, 0, 45, 46, 56, 144, 145, 145, 147, 159, 187, 276, 283, 294, 307, 329, 405, 410, 418, 419, 424, 444, 512, 559, 560, 619, 678, 743, 852], "ζ = 1/2*": [95, 96, 115, 129, 132, 149, 168, 178, 180, 198, 214, 228, 263, 287, 303, 313, 348, 351, 390, 394, 414, 423, 497, 505, 505, 577, 649, 673, 767, 841], "ζ = 1": [105, 108, 114, 114, 114, 115, 174, 174, 184, 203, 279, 287, 304, 304, 317, 325, 333, 333, 343, 343, 455, 473, 473, 501, 577, 604, 604, 694, 785, 811]}, "(ζ, ζ, 0)": {"ζ = 0": [0, 0, 0, 45, 46, 56, 144, 145, 145, 147, 159, 187, 276, 283, 294, 307, 329, 405, 410, 418, 419, 424, 444, 512, 559, 560, 619, 678, 743, 852], "ζ = 1/4*": [77, 77, 89, 130, 132, 132, 137, 155, 163, 176, 183, 220, 282, 294, 308, 310, 315, 348, 386, 389, 421, 452, 469, 496, 561, 583, 615, 674, 753, 847], "ζ = 1/2": [94, 105, 114, 117, 120, 120, 170, 178, 182, 212, 250, 278, 280, 283, 313, 325, 327, 335, 337, 340, 430, 454, 472, 500, 566, 614, 625, 674, 738, 830]}, "(0, 0, ζ)": {"ζ = 0": [0, 0, 0, 45, 46, 56, 144, 145, 145, 159, 159, 175, 276, 283, 283, 329, 329, 410, 414, 418, 419, 424, 424, 535, 559, 560, 619, 619, 805, 852], "ζ = 1/2*": [79, 80, 91, 127, 131, 131, 141, 164, 165, 191, 192, 221, 282, 287, 296, 334, 335, 356, 381, 384, 437, 465, 466, 503, 565, 608, 609, 611, 813, 839], "ζ = 1": [105, 108, 114, 114, 114, 115, 174, 174, 184, 203, 279, 287, 304, 304, 317, 325, 333, 333, 343, 343, 455, 473, 473, 501, 577, 604, 604, 694, 785, 811]}}, "density_of_states": {"bin_width_cm-1": 50, "percent_of_modes": [0, 3, 18, 11, 8, 7, 12, 7, 7, 5, 5, 3, 4, 3, 0, 2, 4, 0]}, "mean_frequency_cm-1": 345, "mean_frequency_by_element_cm-1": {"Sr": 134, "Al": 401, "Mo": 276, "O": 418}, "debye_temperature_of_the_mean_frequency_K": 663, "widest_gap_cm-1": 44, "branch_groups": [{"branches": 28, "range_cm-1": [0, 694], "kinetic_energy_percent": {"O": 58, "Sr": 21, "Al": 11, "Mo": 11}}, {"branches": 2, "range_cm-1": [738, 852], "kinetic_energy_percent": {"O": 95}}], "zero_point_energy_meV_per_atom": 64.2, "vibrational_free_energy_meV_per_atom": {"50 K": 64, "100 K": 63, "200 K": 53, "298 K": 36, "600 K": -52, "1000 K": -226}, "vibrational_entropy_J_per_K_mol_atoms": {"50 K": 1.1, "100 K": 4.8, "200 K": 13.1, "298 K": 20.1, "600 K": 35.2, "1000 K": 47.4}, "isochoric_heat_capacity_J_per_K_mol_atoms": {"50 K": 2.9, "100 K": 8.3, "200 K": 15.7, "298 K": 19.4, "600 K": 23.2, "1000 K": 24.3}, "isochoric_specific_heat_at_298_K_J_per_g_K": 0.492, "mean_on_site_force_constant_N_per_m": {"Sr": 108, "Al": 275, "Mo": 555, "O": 203}, "rms_displacement_along_one_axis_at_298_K_Å": {"Sr": 0.077, "Al": 0.058, "Mo": 0.051, "O": 0.084}, "rms_displacement_along_one_axis_at_0_K_Å": {"Sr": 0.04, "Al": 0.042, "Mo": 0.029, "O": 0.058}, "rms_displacement_by_axis_at_298_K_Å": {"Sr": {"c": 0.079, "perpendicular to c": 0.076}, "Al": {"c": 0.057, "perpendicular to c": 0.058}, "Mo": {"c": 0.05, "perpendicular to c": 0.051}, "O": {"c": 0.085, "perpendicular to c": 0.084}}}, "ground_state": {"method": "r²SCAN+U", "program": "dft", "energy_above_hull_meV_per_atom": 0, "magnetic_order": "antiferromagnetic"}, "notes_on_the_results": {"notes": ["For the interpolation, each force constant, apart from the dipoles' part, which is summed by Ewald's method, is shared among its pair's periodic images, with weights that fall as the seventh power of their distance, and the shares are then adjusted to meet Born and Huang's conditions of rotational invariance and zero stress. That leaves the modes at the superlattice's own wavevectors as they were calculated.", "The optical frequencies at Γ are without the shift of the longitudinal modes, which takes none above the highest.", "The zone's boundary is listed only where a wave doubles the cell. The softest mode there has 100% of its kinetic energy on O. O moves furthest.", "The forces are those of its calculated antiferromagnetic order at 0 K.", "The dispersion's lines are in the reciprocal axes of the conventional cell, and run from Γ up to the wave that doubles the primitive cell. A point with * is interpolated, which is least sure for the lowest branches, and can make a real mode imaginary, or an imaginary one real. At ζ = 0 the longitudinal modes have their shift for that direction. The moments make some equivalent directions unlike. Each line is only one of those, and its indices don't say which.", "The remaining notes are on the crystal's structure and ground state.", "The crystal's relaxation began in space group C2/m with 10 atoms in the primitive cell, and ended within 0.03 Å of the higher symmetry of space group I4/mmm.", "Against the structure on which the magnetic orders were first compared, the lowest one's relaxation shifts atoms by up to 0.06 Å."]}, "run_times": {"this_property": ["r²SCAN+U single point, 151 runs (spin-polarised): from 26 s (20 atoms, 256 k-points) to 2.5 min (40 atoms, 128 k-points) on 16 vCPUs, summing to 3.6 h.", "PBEsol+U single point, 4 runs (20 atoms, spin-polarised): from 11 s (24 k-points, light settings) to 16 s (36 k-points) on 4 vCPUs (AMD EPYC), summing to 52 s.", "PBEsol+U single point (20 atoms, 192 k-points, spin-polarised): 21 s on 16 vCPUs (AMD EPYC).", "PBEsol+U search for the lowest filling of the orbitals, 2 runs (20 atoms, 12 k-points, spin-polarised, light settings): 7 to 45 s each on 4 vCPUs (AMD EPYC).", "PBEsol+U relaxation, 2 runs (20 atoms, spin-polarised): 28 s (168 k-points, 2 steps) and 45 s (90 k-points, 13 steps) on 16 vCPUs (AMD EPYC).", "PBEsol+U single point with band energies, 2 runs (20 atoms, 168 k-points, spin-polarised): 13 s (bands at 29 k-points) and 26 s (bands at 276 k-points) on 16 vCPUs (AMD EPYC).", "PBEsol+U DFPT permittivity and Born charges with their ground state (20 atoms, 168 k-points, further k-points of its own for the field's response, spin-polarised): 4.2 min on 16 vCPUs (Intel Xeon).", "phonopy, phonon spectrum and thermal properties from given force constants (10 atoms): 5 s on 4 vCPUs (Intel Xeon).", "phonopy, phonon spectrum and thermal properties from given force constants (10 atoms): 47 s on 1 vCPU (Intel Xeon).", "phonopy, phonon density of states from given force constants (10 atoms): 21 s on 1 vCPU (Intel Xeon).", "phonopy, phonon dispersion from given force constants (10 atoms): 1 s on 1 vCPU (Intel Xeon).", "Together these used 60 vCPU-hours."]}}